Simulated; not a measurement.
{"fragment": "SiI3OC(CH3)(CHC(CH3)(O))", "formula": "SiC5H7O2I3", "face": "MnP-type RhSi(011)", "about": "Part of a network of reactions for the thermal atomic layer deposition of RhSi on itself. The slab was cut from the crystal at rev-vdW-DF2's lattice (a = 5.570, b = 3.107, c = 6.393 Å), and is 7.0 Å thick, with its lowest 50% of atoms held and Si outermost. In rev-vdW-DF2 it had the lowest surface energy of 38 endings of 9 low-index faces that aren't polar, each in its smallest cell, at chemical potentials midway between those of the film's equilibria with its two neighbouring solids. In rev-vdW-DF2's tests of this slab with Cl, CO and an adatom, a finer k-mesh than the energies' moved an energy of adsorption by up to 0.02 eV (1.2%), and more held layers by 0.05 eV (3.8%), where the percentages are of those energies' mean size. The film is taken to be this form of the crystal, though it may grow in another, or be amorphous.", "method": "Plane-wave PAW DFT. rev-vdW-DF2 made the structures and vibrations, from starts that learned potentials proposed, and r²SCAN+rVV10, optB88-vdW and RPBE are single points on those structures. optB88-vdW is close kin to rev-vdW-DF2, so their agreement shows little, and RPBE has no dispersion, so it binds large fragments too weakly. A star marks what is adsorbed. Each fragment is alone in its cell on a clean face, where a film that grows is crowded and rough. Energies are electronic, with no zero-point energy unless they say so. The slab is Rh48Si48, with its lowest 48 atoms held, in a cell of 1.58 nm² by 25 Å, with a dipole correction. Its k-mesh is 2×2 shifted for structures and 2×2 shifted for energies, which are extrapolated from a Gaussian smearing of 0.2 eV. Each energy had a search for lower electronic states. rev-vdW-DF2's also tested for a magnet, and the other methods have spin only where it found one. Free molecules and solids were relaxed in rev-vdW-DF2 too, in cells and meshes of their own, and each method has one cutoff for them and the slab. Atoms count as bonded within 1.22 times the sum of their covalent radii plus 0.1 Å, and hollows of different stacking aren't told apart. Wavenumbers are with the slab held still, so by the reduced mass the stretch of a bond to one of its atoms is too low, by up to about half where that atom is much the lighter.", "search": "The learned potential PET-MAD relaxed 112 starts, which were made by bringing the free molecule down onto the face, so a form that lies behind a barrier isn't among them. It then tried 96 changes to the lowest. Another learned potential relaxed 144 more starts. DFT relaxed 4 of the proposed structures.", "known_errors": ["Against 9 binding energies of H, O and small molecules on Ru, Rh and Ir, derived from measurements, the mean absolute error was 0.33 eV (29% of the mean size) in rev-vdW-DF2, 0.49 (43%) in r²SCAN+rVV10, 0.33 (29%) in optB88-vdW and 0.29 (25%) in RPBE. In rev-vdW-DF2, all of them were too strong. RPBE's error is mostly that of NH₃ and two alkanes, which it binds too weakly or not at all. In rev-vdW-DF2, 7 differences between them of over 0.2 eV (0.61 on average) were 25% off, and 100% had the right sign. So rev-vdW-DF2 missed our pass mark (0.2 eV and 25%, with differences under 50% off and 85% right in sign). Trends between faces are barely tested. No measured case had a halogen, a precursor or a large ligand, or was on Mo or a compound.", "A random 75 early fragments were searched again, about three times as hard and from another seed. In rev-vdW-DF2 that found a state over 0.1 eV lower (3% of a mean formation energy) in 6 of them, by at most 0.8 eV. The larger ones among them had had about 50 to 65 starts on PET-MAD, where later ones have 112."], "first_starts_that_became_something_else_on_PET-MAD": {"cyclo[C(CH3)CHC(CH3)OSiI2O]* + I*": 9, "cyclo[C(CH3)CHC(CH3)OSiI3O]*": 1}, "adsorption_energy_eV": {"reaction": "SiI3OC(CH3)(CHC(CH3)(O))(g) → SiI3OC(CH3)(CHC(CH3)(O))*", "rev-vdW-DF2": -2.52, "r²SCAN+rVV10": -2.78, "optB88-vdW": -2.66, "RPBE": -0.38, "range": "2.40 eV, 115% of their mean size (0.26 eV without RPBE)", "signs": "agree"}, "formation_energy_eV": {"reaction": "5 CH4(g) + 2 H2O(g) + SiH4(g) + 3 HI(g) → SiI3OC(CH3)(CHC(CH3)(O))* + 12 H2(g)", "rev-vdW-DF2": 0.39, "r²SCAN+rVV10": 0.71, "optB88-vdW": 0.04, "RPBE": 4.06, "range": "4.02 eV, 309% of their mean size (0.67 eV without RPBE)", "signs": "agree"}, "desorption": {"about": "Whole, by detailed balance with an ideal gas, assuming that every collision sticks with no barrier, on 15 sites a nm². It may react sooner. The adsorbate's atoms vibrate harmonically on a rigid slab, with imaginary modes and those under 50 cm⁻¹ raised to that, which understates the entropy of what is loosely bound.", "°C": [200, 300, 400], "rev-vdW-DF2_zero_point_change_on_adsorbing_eV": -0.01, "free_energy_of_adsorption_at_10_Pa_eV": {"rev-vdW-DF2": [-0.94, -0.61, -0.29], "r²SCAN+rVV10": [-1.2, -0.87, -0.55], "optB88-vdW": [-1.08, -0.75, -0.43]}, "log10_rate_constant_per_s": {"rev-vdW-DF2": [-6.4, -1.9, 1.3], "r²SCAN+rVV10": [-9.2, -4.2, -0.6], "optB88-vdW": [-7.9, -3.1, 0.3], "range": [2.8, 2.3, 1.9]}, "unbound_at_this_structure_or_too_weakly_bound_for_a_rate_in": ["RPBE"]}, "in_rev-vdW-DF2": {"bonded": "O to 1 Si; C to 1 Si; I to 1 Si; I to 1 Rh", "bonds_to_the_slab_Å": {"O6–Si(s)": [1.71], "C9–Si(s)": [1.96], "I16–Si(s)": [2.93], "I17–Rh(s)": [2.82]}, "own_bonds_Å": {"C1–C5": 1.49, "C5–O6": 1.37, "C5–C7": 1.37, "C7–C9": 1.52, "C9–C10": 1.52, "C9–O14": 1.46, "O14–Si15": 1.61, "Si15–I16": 2.53, "Si15–I17": 2.53, "Si15–I18": 2.47}, "bader_charge_e": -1.27, "bader_charges_e": {"C1": 0.03, "C5": 0.51, "O6": -1.34, "C7": -0.07, "C9": -0.12, "C10": 0.02, "O14": -1.36, "Si15": 1.87, "I16": -0.34, "I17": -0.22, "I18": -0.43}, "work_function_eV": {"clean": 4.84, "with_it": 4.49}, "d_band_centre_of_the_bonded_atoms_when_clean_eV": -2.07, "largest_move_of_a_slab_atom_Å": 0.28, "wavenumbers_cm-1": "19 25 33 41 51 55 75 88 90 91 127 142 150 185 213 221 240 250 261 334 340 352 388 418 486 499 596 642 725 798 844 910 993 996 1009 1022 1069 1136 1161 1288 1351 1353 1401 1410 1423 1426 1549 2898 2932 2960 3003 3034 3034 3081", "poses_and_their_eV_above_it_on_the_structures_mesh": [["O to 1 Si; C to 1 Si; I to 1 Si; I to 1 Rh", 0.0], ["O to 1 Si; C to 1 Si; I to 1 Rh", 0.33], ["O to 1 Si; C to 1 Si; I to 1 Rh", 0.42]], "structure_Å": "C1 0.00 0.00 2.56; H2 0.08 0.82 1.82; H3 0.40 0.39 3.51; H4 -1.06 -0.27 2.69; C5 0.83 -1.17 2.15; O6 2.13 -0.82 1.86; C7 0.38 -2.46 2.16; H8 -0.69 -2.59 2.37; C9 1.16 -3.76 2.18; C10 2.52 -3.67 2.85; H11 2.98 -4.67 2.92; H12 3.20 -3.04 2.27; H13 2.42 -3.24 3.86; O14 0.28 -4.64 2.96; Si15 0.33 -6.18 3.46; I16 -2.00 -7.01 2.95; I17 1.98 -7.48 2.04; I18 0.77 -6.35 5.88; Si(s) 2.49 -0.92 0.19; Si(s) 1.16 -4.21 0.28; Si(s) -1.38 -6.87 0.09; Rh(s) 0.95 -6.59 -0.42"}, "run_times": ["a search for a fragment's poses with the learned potential PET-MAD (114 atoms): 1,366 s on 16 vCPUs (AMD EPYC).", "relaxations with a learned potential, and not DFT (114 atoms): 24 s on one shared H100.", "rev-vdW-DF2 relaxation of a slab, 5 runs (96 to 114 atoms): 34 to 301 s each on 16 vCPUs (AMD EPYC, Intel Xeon).", "rev-vdW-DF2 single point on a slab, with a search for lower electronic states, 3 runs (96 to 114 atoms): 30 to 317 s each on 16 vCPUs (AMD EPYC).", "r²SCAN+rVV10 single point on a slab, with a search for lower electronic states, 2 runs (96 to 114 atoms): 138 to 570 s each on 16 vCPUs (AMD EPYC, Intel Xeon).", "optB88-vdW single point on a slab, with a search for lower electronic states, 2 runs (96 to 114 atoms): 26 to 65 s each on 16 vCPUs (AMD EPYC, Intel Xeon).", "RPBE single point on a slab, with a search for lower electronic states, 2 runs (96 to 114 atoms): 19 to 138 s each on 16 vCPUs (AMD EPYC, Intel Xeon).", "rev-vdW-DF2 force constants of an adsorbate by finite differences in the DFT code, 3 runs (114 atoms): 846 to 2,517 s each on 16 vCPUs (AMD EPYC, Intel Xeon)."]}